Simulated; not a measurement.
{"step": "Co(iPr-amd)2* → Co(CH3CH(CH2)NC(CH3)NCH(CH3)CH3)(iPr-amd)* + H*", "covered_by": "I*, 6 in the cell, or 3.8 a nm²", "abbreviations": {"iPr-amd": "N,N'-diisopropylacetamidinate, C8H17N2"}, "face": "CoSi(100)", "about": "Part of a network of reactions for the thermal atomic layer deposition of CoSi on itself. The slab was cut from the crystal at rev-vdW-DF2's lattice (a = 4.419 Å), and is 7.5 Å thick, with its lowest 50% of atoms held and Co and Si outermost. In rev-vdW-DF2 it had the lowest surface energy, by only 1 to 3%, of 29 endings of 6 low-index faces that aren't polar, each in its smallest cell, at chemical potentials midway between those of the film's equilibria with its two neighbouring solids. In rev-vdW-DF2's tests of this slab with Cl, CO and an adatom, a finer k-mesh than the energies' moved an energy of adsorption by up to 0.008 eV (0.5%), a wider cell (where the site was the same) by 0.005 eV (0.3%), and more held layers by 0.01 eV (0.7%), where the percentages are of those energies' mean size. The clean slab has no moment in rev-vdW-DF2, but r²SCAN+rVV10 has a magnetic state that is 20 meV an atom lower, which isn't used.", "method": "Plane-wave PAW DFT in our DFT code. rev-vdW-DF2 made the structures and vibrations, from starts that learned potentials proposed, and r²SCAN+rVV10, optB88-vdW and RPBE are single points on those structures. optB88-vdW is close kin to rev-vdW-DF2, so their agreement shows little. RPBE has no dispersion, so it binds large fragments too weakly, to the slab and to each other. A star marks what is adsorbed. Energies are electronic, with no zero-point energy unless they say so. PET-MAD ran with D3 dispersion. The slab is Co64Si64, with its lowest 64 atoms held, in a cell of 1.56 nm² by 30 Å, with a dipole correction. Its k-mesh is 2×2 shifted for structures and 2×2 shifted for energies, which are extrapolated from a Gaussian smearing of 0.2 eV. Each energy had a search for lower electronic states. rev-vdW-DF2's also tested for a magnet, and the other methods have spin only where it found one. In a bond or a structure the slab's atoms are marked (s) and the layer's (l), and z is from the slab's highest atom under the layer alone. Atoms count as bonded within 1.22 times the sum of their covalent radii plus 0.1 Å, and hollows of different stacking aren't told apart. Wavenumbers are with the slab held still, so by the reduced mass the stretch of a bond to one of its atoms is too low, by up to about half where that atom is much the lighter. The layer is held still too, so the stretch of a heavy atom's bond to one of its light atoms can be several times too low. The layer's copies are spectators, and whatever the equation names is added to them. Every structure has that same count, which stay whole on the slab but are arranged anew, and its energy is taken against the layer alone, as its own search arranged it, which needn't be the lowest way. What is added can squeeze the spectators into the rest of a small cell, which can cost more than on a wide face at this coverage. Only a metal atom that is added, bare or in a complex, may bond to spectators, and not if one of its ligands is their like. Any other bond to one counts as another species, and so as another step. Whether such a layer would form, or last at a process's temperature, isn't tested here. Each reactant and product is at its lowest found, in a cell of its own with the whole layer. But Co(iPr-amd)2* was sought by landing the free molecule, so a lower form may lie behind a barrier. A path may pass through such a form, and the values still count from the given one.", "the_layer_alone_in_rev-vdW-DF2": {"copies_by_their_bonds": {"I to 1 Co and 1 Si": 6}}, "search": "The learned potential PET-MAD began 18 scans and 40 guesses with the bonds half made, tried tops in 64 further arrangements of the spectators, and refined the lowest. A further search put DFT's top on the clean face among the spectators. DFT tried only the lowest few paths, and a lower one may exist. Moves between sites, of the spectators too, are taken to be faster than the step.", "known_errors": ["Against 15 barriers of small molecules on Ru, Rh, Ir and NiAl, derived from measurements (three are those of functionals that match molecular beams, one of them RPBE), the mean absolute error was 0.41 eV (46% of the mean size) in rev-vdW-DF2, 0.50 (55%) in r²SCAN+rVV10, 0.35 (39%) in optB88-vdW and 0.16 (18%) in RPBE. On average rev-vdW-DF2 put the 7 from the gas 0.56 eV (77%) too low, the 5 splittings on the surface 0.29 eV (31%) too low and the 3 recombinations 0.28 eV (22%) too high. In rev-vdW-DF2, 29 differences between them of over 0.2 eV (0.87 on average) were 58% off, and 86% had the right sign. So rev-vdW-DF2 missed our pass mark (0.2 eV and 25%, with differences under 50% off and 85% right in sign). RPBE met it. Trends between faces are barely tested. No measured case had a halogen, a precursor or a large ligand, or was on Mo or a silicide.", "In all 26 whole reactions that were checked against tabulated enthalpies (of metal halides, carbonyls and RuO₄), all four methods put the way from the gaseous precursor to the film too far uphill, by a mean 1.6 to 1.9 eV a molecule (47% to 57% of the mean size). Their spread doesn't show this error, and how it's shared among the steps is unknown.", "That check is of clean faces. Among spectators only two values were checked, water's binding among O on Ru and CO's barrier to burning among O on Rh (with 0.44 of a layer, against the measured 0.5), and the mean absolute error was 0.18 eV (20% of the mean size) in rev-vdW-DF2, 0.33 (37%) in r²SCAN+rVV10, 0.18 (21%) in optB88-vdW and 0.27 (30%) in RPBE. These are too few for a pass.", "A lower arrangement may exist. A fragment that is no step's reactant has seldom had such a start.", "Of 161 random states and tops on covered faces, a search twice as long from another seed found one lower by over 0.1 eV for 29 (18%), by 1.12 eV at most, and only a higher one for 25. It found one for 1 of the 2 that had none.", "In 14 random cases with no spin in the narrower cells, VASP's r²SCAN+rVV10 gave the saddles' heights over their two ends within 0.008 eV of this program's on average (1.0% of their mean size), and 0.04 eV at worst."], "outcome": "The top is a saddle that was converged on DFT's forces, with a negative curvature along its mode. DFT relaxations from its two sides gave the structures before and after it. Those could stop at 0.05 eV/Å, so either may be a shelf and no true minimum.", "top_above_the_reactants_eV": {"covered": {"rev-vdW-DF2": 0.99, "r²SCAN+rVV10": 0.71, "optB88-vdW": 1.04, "RPBE": 1.54, "range": "0.83 eV, 78% of their mean size (0.33 eV without RPBE)"}, "clean": {"rev-vdW-DF2": 0.52, "r²SCAN+rVV10": 0.49, "optB88-vdW": 0.62, "RPBE": 0.63}}, "top_above_the_free_molecule_eV": {"covered": {"rev-vdW-DF2": -1.05, "optB88-vdW": -1.36, "RPBE": 2.1, "range": "3.46 eV, 230% of their mean size (0.31 eV without RPBE)", "signs": "differ, but only by RPBE's"}, "clean": {"rev-vdW-DF2": -3.83, "optB88-vdW": -3.81, "RPBE": 0.37}}, "rise_of_the_top_from_the_clean_face_eV": {"rev-vdW-DF2": 2.78, "optB88-vdW": 2.45, "RPBE": 1.73, "range": "1.05 eV, 45% of their mean size (0.33 eV without RPBE)", "signs": "agree"}, "rates": {"about": "By transition-state theory, at kT/h over the highest in free energy of the top and the two sides, with no tunnelling, diffusion or count of equivalent paths. Where two fragments meet, a constant is per site, and is to be multiplied by both coverages. The adsorbate's atoms vibrate harmonically on a rigid slab, with imaginary modes and those under 50 cm⁻¹ raised to that, which understates the entropy of what is loosely bound. They leave out the layer's own vibrations and the entropy of its arrangements. The products apart have no energy here, so no rise to them is counted.", "°C": [200, 300, 400], "forward": {"rev-vdW-DF2_zero_point_change_to_the_top_eV": -0.16, "rev-vdW-DF2_prefactor_over_the_top_at_300_°C_per_s": "7.7e+11", "log10_rate_constant_per_s": {"rev-vdW-DF2": [3.1, 4.7, 5.8], "r²SCAN+rVV10": [6.0, 7.1, 7.8], "optB88-vdW": [2.5, 4.2, 5.3], "RPBE": [-2.8, -0.2, 1.6], "range": [8.8, 7.3, 6.2], "range_without_RPBE": [3.5, 2.9, 2.5]}}, "from_the_gas": {"about": "Of an ideal gas that is trapped at every collision, and then either leaves or takes this step, on 15 sites a nm². It assumes a free way to where the path begins, which may be a ready hole in the layer, so the real chance may be orders of magnitude lower.", "collisions_per_site_and_s_at_10_Pa": [4400.0, 4000.0, 3700.0], "log10_chance_per_collision_if_the_way_in_is_free": {"rev-vdW-DF2": [0.0, 0.0, -0.2], "optB88-vdW": [0.0, 0.0, 0.0], "RPBE": [-29.8, -26.0, -23.3], "range": [29.8, 26.0, 23.3], "range_without_RPBE": [0.0, 0.0, 0.2]}}}, "in_rev-vdW-DF2": {"apart": {"Co(iPr-amd)2*": "H to 1 Co"}, "along_the_path": {"before": {"eV_against_the_top_on_the_structures_mesh": -0.73, "parting_C25–H26_Å": 1.14, "bonded": "H to 1 Co (×2); Co to a spectator's I"}, "top": {"eV_against_the_top_on_the_structures_mesh": 0.0, "parting_C25–H26_Å": 1.82, "bonded": "C to 1 Co; H to 1 Co (×2); Co to a spectator's I"}, "after": {"eV_against_the_top_on_the_structures_mesh": -0.01, "parting_C25–H26_Å": 2.01, "bonded": "C to 1 Co; H to 1 Co and 1 Si; H to 1 Co; Co to a spectator's I"}}, "at_the_top": {"bonds_to_the_slab_Å": {"C25–Co(s)": [2.07], "H26–Co(s)": [1.5], "H42–Co(s)": [1.82]}, "own_bonds_Å": {"C2–C6": 1.5, "Co1–N7": 2.03, "C6–N7": 1.34, "N7–C8": 1.45, "C8–C10": 1.53, "C8–C14": 1.53, "Co1–N18": 1.92, "C6–N18": 1.33, "N18–C19": 1.46, "C19–C21": 1.53, "C19–C25": 1.54, "C29–C33": 1.5, "Co1–N34": 1.93, "C33–N34": 1.33, "N34–C35": 1.46, "C35–C37": 1.54, "C35–C41": 1.53, "Co1–N45": 1.9, "C33–N45": 1.34, "N45–C46": 1.46, "C46–C48": 1.53, "C46–C52": 1.52}, "bader_charge_e": 0.16, "bader_charges_e": {"Co1": 1.06, "C2": 0.01, "C6": 1.01, "N7": -1.09, "C8": 0.38, "C10": 0.03, "C14": 0.03, "N18": -1.09, "C19": 0.37, "C21": 0.02, "C25": -0.17, "C29": 0.01, "C33": 1.0, "N34": -1.13, "C35": 0.38, "C37": 0.02, "C41": -0.01, "N45": -1.07, "C46": 0.38, "C48": 0.02, "C52": 0.03}, "work_function_eV": {"the_layer_alone": 5.19, "with_it": 4.08}, "moment_of_the_cell_μB": 1.86, "wavenumbers_cm-1": "313i 49 52 59 66 73 75 78 78 86 96 104 110 118 121 127 144 157 165 170 172 187 195 208 217 221 229 232 246 251 257 259 277 282 296 298 312 333 374 385 388 402 421 424 435 449 459 476 487 515 520 544 547 606 650 668 784 794 804 816 839 864 870 898 904 907 911 913 929 929 945 971 980 996 1003 1005 1009 1062 1072 1094 1098 1101 1105 1111 1111 1148 1152 1161 1163 1168 1188 1255 1271 1278 1285 1289 1301 1306 1312 1327 1342 1343 1349 1349 1350 1352 1363 1364 1384 1388 1392 1397 1420 1421 1425 1427 1429 1430 1433 1435 1437 1441 1442 1443 1445 1453 1456 1456 1462 1480 1504 1881 2550 2758 2850 2881 2914 2936 2939 2942 2943 2945 2948 2952 2955 2955 2973 2983 3005 3005 3008 3010 3012 3016 3018 3019 3020 3021 3021 3028 3031 3032 3037 3037 3051", "to_the_nearest_spectators_Å": ["Co1–I(l) 2.70", "H36–I(l) 3.06", "H4–I(l) 3.17"], "structure_Å": "Co1 0.00 0.00 4.11; C2 -2.75 -2.51 5.27; H3 -3.52 -2.17 5.97; H4 -3.25 -2.82 4.34; H5 -2.26 -3.40 5.70; C6 -1.74 -1.43 4.99; N7 -0.54 -1.31 5.56; C8 0.04 -2.24 6.51; H9 -0.17 -3.28 6.18; C10 -0.57 -2.05 7.91; H11 -0.33 -1.05 8.29; H12 -0.15 -2.80 8.61; H13 -1.66 -2.16 7.90; C14 1.55 -2.05 6.54; H15 1.79 -1.02 6.84; H16 1.99 -2.22 5.54; H17 2.02 -2.75 7.25; N18 -1.86 -0.49 4.06; C19 -2.84 -0.41 2.99; H20 -2.87 -1.38 2.45; C21 -4.25 -0.12 3.53; H22 -4.97 -0.10 2.70; H23 -4.58 -0.89 4.23; H24 -4.27 0.86 4.03; C25 -2.36 0.69 2.02; H26 -3.94 1.04 1.20; H27 -2.52 1.69 2.47; H28 -1.27 0.58 1.86; C29 2.14 3.06 5.17; H30 2.98 3.23 4.49; H31 1.51 3.96 5.19; H32 2.55 2.91 6.18; C33 1.34 1.86 4.74; N34 1.77 0.76 4.14; C35 3.14 0.42 3.77; H36 3.10 -0.66 3.51; C37 4.16 0.58 4.90; H38 5.09 0.06 4.61; H39 3.78 0.13 5.83; H40 4.42 1.63 5.09; C41 3.59 1.16 2.51; H42 2.82 0.87 1.72; H43 4.61 0.87 2.23; H44 3.54 2.25 2.61; N45 0.01 1.73 4.90; C46 -0.79 2.54 5.82; H47 -0.46 3.59 5.71; C48 -0.56 2.09 7.27; H49 0.51 2.15 7.54; H50 -0.88 1.05 7.39; H51 -1.13 2.72 7.96; C52 -2.27 2.48 5.46; H53 -2.65 1.45 5.57; H54 -2.44 2.81 4.43; H55 -2.84 3.14 6.13; Co(s) -3.02 0.70 0.06; Co(s) 3.19 0.75 -0.06; I(l) 0.58 -2.11 2.52; I(l) 5.39 -2.33 2.35; I(l) -3.82 -5.23 2.37"}}, "notes": ["Each method takes the free molecule at its own lowest spin, with 1 unpaired electron in rev-vdW-DF2, but 3 in r²SCAN+rVV10 and 3 in RPBE. On the surface they all began from rev-vdW-DF2's spin, so one that favours another may bind it too weakly, by up to several tenths of an eV.", "Co(iPr-amd)2* is bound differently on the clean face (Co to 3 Co and 2 Si; N to 1 Si (×2); N to 1 Co (×2)), so the two faces' values are of unlike states.", "The two faces' tops are bound in unlike ways, so their difference includes a change of path.", "In RPBE the reactant lies above the free molecule at this structure, so barriers and rates from that state mean little there."], "doubts": ["The barrier to getting through the layer from the gas has no estimate here, and may be what limits this step.", "Some of these results are doubtful; see the notes after them."], "notes_on_the_results": {"doubts": ["Co(iPr-amd)2* has a moment, but r²SCAN+rVV10 would make the whole slab a magnet. So that method ran without spin, and its energy includes rev-vdW-DF2's change with spin, of -0.27 eV.", "Co(iPr-amd)2* on the clean face has a moment, but r²SCAN+rVV10 would make the whole slab a magnet. So that method ran without spin, and its energy includes rev-vdW-DF2's change with spin, of -0.08 eV.", "The top has a moment, but r²SCAN+rVV10 would make the whole slab a magnet. So that method ran without spin, and its energy includes rev-vdW-DF2's change with spin, of -0.27 eV.", "The clean face's top has a moment, but r²SCAN+rVV10 would make the whole slab a magnet. So that method ran without spin, and its energy includes rev-vdW-DF2's change with spin, of -0.06 eV."]}, "run_times": ["a search for a fragment's layers with the learned potential PET-MAD (144 atoms): 2,284 s on 16 vCPUs (AMD EPYC).", "anneals by molecular dynamics, and relaxations with a learned potential, and not DFT (134 atoms): 41 s on one shared H100.", "relaxations with a learned potential, and not DFT (134 atoms): 2 s on one shared H100.", "rev-vdW-DF2 relaxation of a slab in our DFT code, 5 runs (134 atoms): 81 to 153 s each on 16 vCPUs (AMD EPYC, Intel Xeon).", "rev-vdW-DF2 single point on a slab in our DFT code, with a search for lower electronic states, 5 runs (134 to 189 atoms): 81 to 3,172 s each on 16 vCPUs (AMD EPYC, Intel Xeon).", "a search for a fragment's poses with the learned potential PET-MAD (183 atoms): 3,096 s on 16 vCPUs (AMD EPYC).", "a search for a step's saddles with the learned potential PET-MAD, 3 runs (183 to 189 atoms): 1,414 to 3,384 s each on 16 vCPUs (AMD EPYC, Intel Xeon).", "a search for a fragment's poses among spectators with the learned potential PET-MAD (189 atoms): 3,812 s on 16 vCPUs (Intel Xeon).", "rev-vdW-DF2 search for a saddle and its ends in our DFT code, with the learned potential PET-MAD choosing the steps (189 atoms): 7,236 s on 16 vCPUs (AMD EPYC).", "r²SCAN+rVV10 single point on a slab in our DFT code, with a search for lower electronic states, 2 runs (134 to 189 atoms): 462 to 562 s each on 16 vCPUs (AMD EPYC, Intel Xeon).", "optB88-vdW single point on a slab in our DFT code, with a search for lower electronic states, 2 runs (134 to 189 atoms): 84 to 1,667 s each on 16 vCPUs (Intel Xeon).", "RPBE single point on a slab in our DFT code, with a search for lower electronic states, 2 runs (134 to 189 atoms): 64 to 1,069 s each on 16 vCPUs (AMD EPYC, Intel Xeon).", "rev-vdW-DF2 force constants of an adsorbate by finite differences in our DFT code, 10 runs (189 atoms): 1,564 to 6,275 s each on 16 vCPUs (AMD EPYC, Intel Xeon)."]}